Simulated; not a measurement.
{"material": "amorphous Hf₀.₅La₀.₅O₁.₂₇N₀.₃₂ on InSb", "family": "amorphous insulators on silicon, germanium and other cubic channels", "design": {"channel": "InSb", "host": "La", "guest": "Hf", "share": 0.5, "nitrogen": 0.2}, "what": "one cell of amorphous Hf₀.₅La₀.₅O₁.₂₇N₀.₃₂", "formula": "Hf19La19N13O47", "method": "Quenched from the melt with the learned potential PET-MAD, which also gave the vibrations, and relaxed with its cell in r²SCAN (our DFT code). The gap with vibrations is from one snapshot, so its difference from the gap at rest is noisy. A gap is at Γ. It passes over one filled level for every 20 anions, and up to as many empty ones that are spread over fewer than ten atoms. The optical permittivity is from r²SCAN in VASP.", "check_against_measurements": {"summary": "This method failed its check, against internal photoemission from one group on 12 channels and photoemission from seven groups on silicon. Between channels, a change in the insulator's conduction edge over the channel's valence edge was 0.68 eV off (root mean square), where 0.5 was allowed and predicting no change gives 0.70. A change of insulator was 0.69 eV off for electrons, against 0.64, and 0.87 for holes, against 0.92. Without silica, both were about twice as far off as predicting no change. Against internal photoemission, the conduction edges of insulators other than silica lay 0.5 eV too low on silicon, on average, and 0.5 eV too high on germanium. Barriers for holes were 0.7 eV too high on average, and Al₂O₃'s and HfO₂'s on silicon 0.9 to 2.3 eV too high. Nine of the alloy channels weren't compared, SiGe among them. The channel's gap, which the barrier for electrons subtracts, is unchecked, as are the density, the permittivity and the bonds.", "properties": {}}, "caveats": ["By our own rule, a cell is partly crystallised if its cations' strongest Bragg peak is over half a perfect crystal's. Glassy ones have 0.15 to 0.4 of it, and some lie between.", "The hybrid's gaps of these glasses can miss those of real films by about 2 eV either way. Silica's is 9.9 eV against a measured 8.9 (Afanas'ev and Stesmans, 2000)."], "quench_ps": 13.8, "partly_crystallised": false, "density_g_cm3": 7.354, "optical_permittivity_zz": 4.568, "gap_ev": {"r2scan": 3.097, "hse06": 3.896, "dielectric_dependent_pbe0": 4.397, "dielectric_dependent_pbe0_with_vibrations": 4.314}, "cations": {"Hf": {"anions_around": 5.474, "median_bond_angstrom": 2.082}, "La": {"anions_around": 6.737, "median_bond_angstrom": 2.521}}, "largest_force_left_ev_angstrom": 0.05, "structure_from_learned_potential": {"lattice_angstrom": [[11.584, 0.0, 0.0], [0.0, 11.584, 0.0], [0.0, 0.0, 11.584]], "sites_fractional": [["O", 0.964, 0.8833, 0.3733], ["La", 0.0163, 0.673, 0.2309], ["N", 0.2219, 0.9733, 0.0545], ["O", 0.6725, 0.2265, 0.4688], ["Hf", 0.6824, 0.1088, 0.5956], ["La", 0.1638, 0.8853, 0.3612], ["N", 0.6338, 0.2317, 0.7058], ["La", 0.8226, 0.8914, 0.2259], ["O", 0.008, 0.9736, 0.7708], ["O", 0.0593, 0.471, 0.5964], ["Hf", 0.8005, 0.1873, 0.069], ["O", 0.7943, 0.7132, 0.3778], ["O", 0.7903, 0.9232, 0.849], ["O", 0.5137, 0.0631, 0.8926], ["N", 0.4366, 0.7975, 0.0393], ["Hf", 0.0589, 0.0212, 0.1118], ["Hf", 0.04, 0.2678, 0.9425], ["Hf", 0.8713, 0.0812, 0.8334], ["N", 0.9552, 0.1057, 0.9855], ["Hf", 0.5796, 0.6988, 0.0874], ["O", 0.5803, 0.9715, 0.6149], ["O", 0.5573, 0.5101, 0.7421], ["La", 0.5809, 0.3939, 0.5747], ["Hf", 0.2594, 0.1902, 0.2059], ["N", 0.126, 0.084, 0.2721], ["O", 0.1973, 0.6647, 0.9697], ["O", 0.4062, 0.1482, 0.1247], ["O", 0.1306, 0.514, 0.2225], ["O", 0.7742, 0.4996, 0.6169], ["La", 0.3954, 0.0344, 0.5287], ["La", 0.9871, 0.3558, 0.2347], ["N", 0.5128, 0.4217, 0.3646], ["Hf", 0.1183, 0.5925, 0.8305], ["N", 0.9932, 0.6847, 0.75], ["N", 0.9033, 0.3283, 0.0456], ["N", 0.1018, 0.017, 0.5258], ["O", 0.1055, 0.4306, 0.8921], ["O", 0.3924, 0.3129, 0.5731], ["O", 0.4166, 0.2917, 0.874], ["La", 0.7288, 0.5381, 0.3119], ["La", 0.5888, 0.8747, 0.8313], ["Hf", 0.1197, 0.4965, 0.4371], ["Hf", 0.7876, 0.4598, 0.0291], ["O", 0.8453, 0.0875, 0.6417], ["O", 0.6537, 0.5267, 0.1242], ["N", 0.1564, 0.3352, 0.3743], ["La", 0.6221, 0.8163, 0.4579], ["O", 0.6642, 0.3203, 0.0058], ["Hf", 0.7099, 0.5841, 0.7666], ["La", 0.9194, 0.6495, 0.5421], ["O", 0.1156, 0.2332, 0.6086], ["O", 0.9353, 0.2437, 0.7908], ["O", 0.3116, 0.8667, 0.4939], ["O", 0.2459, 0.7476, 0.224], ["O", 0.4427, 0.7606, 0.7541], ["O", 0.3388, 0.35, 0.2228], ["O", 0.4925, 0.675, 0.4888], ["La", 0.5366, 0.3419, 0.1732], ["Hf", 0.7672, 0.1717, 0.3315], ["O", 0.5796, 0.6973, 0.265], ["O", 0.3166, 0.1699, 0.391], ["O", 0.7378, 0.7422, 0.7097], ["Hf", 0.2633, 0.8028, 0.0636], ["O", 0.625, 0.6675, 0.9144], ["O", 0.8779, 0.0968, 0.2055], ["La", 0.259, 0.3518, 0.7205], ["O", 0.6578, 0.1383, 0.1939], ["Hf", 0.1289, 0.0767, 0.6923], ["La", 0.4039, 0.6201, 0.3078], ["O", 0.7612, 0.0126, 0.4207], ["La", 0.3188, 0.1037, 0.9255], ["O", 0.8181, 0.5104, 0.8733], ["O", 0.2919, 0.0407, 0.7096], ["O", 0.775, 0.3288, 0.2537], ["La", 0.4253, 0.6044, 0.8739], ["N", 0.265, 0.559, 0.747], ["Hf", 0.8986, 0.8279, 0.7525], ["N", 0.1576, 0.2596, 0.0797], ["La", 0.5128, 0.9806, 0.1657], ["O", 0.8802, 0.5454, 0.1543], ["O", 0.1638, 0.1947, 0.8305], ["O", 0.511, 0.9499, 0.358], ["O", 0.4248, 0.5533, 0.0944], ["O", 0.6674, 0.8491, 0.0994], ["La", 0.92, 0.328, 0.6177], ["Hf", 0.3487, 0.352, 0.4081], ["La", 0.3302, 0.6985, 0.5991], ["Hf", 0.5798, 0.2226, 0.8695], ["O", 0.1002, 0.6754, 0.4294], ["Hf", 0.9261, 0.9916, 0.4976], ["O", 0.7296, 0.1296, 0.923], ["O", 0.9418, 0.4965, 0.3872], ["O", 0.2939, 0.5175, 0.4583], ["O", 0.9334, 0.188, 0.4276], ["Hf", 0.1161, 0.1724, 0.4295], ["O", 0.8858, 0.8523, 0.5864], ["La", 0.2423, 0.4583, 0.0738], ["N", 0.9991, 0.8604, 0.1399]]}, "structure_after_r2scan": {"lattice_angstrom": [[11.778, 0.147, -0.203], [0.147, 11.488, 0.092], [-0.203, 0.092, 11.629]], "sites_fractional": [["O", 0.9466, 0.8947, 0.3487], ["La", 0.9605, 0.692, 0.2543], ["N", 0.256, 0.9687, 0.0568], ["O", 0.7156, 0.2549, 0.4791], ["Hf", 0.6895, 0.1142, 0.587], ["La", 0.1488, 0.8637, 0.3708], ["N", 0.631, 0.2263, 0.7022], ["La", 0.8494, 0.9216, 0.0708], ["O", 0.015, 0.977, 0.7718], ["O", 0.0728, 0.4688, 0.5914], ["Hf", 0.8059, 0.207, 0.0569], ["O", 0.8072, 0.681, 0.3976], ["O", 0.8188, 0.9159, 0.8686], ["O", 0.5226, 0.0573, 0.9004], ["N", 0.4265, 0.7534, 0.09], ["Hf", 0.1017, 0.0257, 0.1071], ["Hf", 0.0435, 0.2734, 0.9425], ["Hf", 0.8835, 0.0908, 0.8274], ["N", 0.9598, 0.1033, 0.9933], ["Hf", 0.5924, 0.7115, 0.0954], ["O", 0.5863, 0.9757, 0.6035], ["O", 0.5496, 0.5344, 0.742], ["La", 0.5897, 0.4013, 0.5866], ["Hf", 0.2656, 0.198, 0.2151], ["N", 0.1503, 0.0707, 0.275], ["O", 0.203, 0.6614, 0.9725], ["O", 0.3991, 0.1612, 0.1197], ["O", 0.0811, 0.5256, 0.2449], ["O", 0.7701, 0.5015, 0.6409], ["La", 0.3959, 0.9963, 0.5224], ["La", 0.9734, 0.3509, 0.25], ["N", 0.5189, 0.4202, 0.3686], ["Hf", 0.1273, 0.5955, 0.8307], ["N", 0.9994, 0.693, 0.7534], ["N", 0.9085, 0.343, 0.0401], ["N", 0.1002, 0.0041, 0.5241], ["O", 0.1099, 0.4341, 0.8971], ["O", 0.3938, 0.356, 0.5816], ["O", 0.4223, 0.2776, 0.8529], ["La", 0.7091, 0.5212, 0.3259], ["La", 0.5947, 0.8821, 0.8156], ["Hf", 0.1243, 0.5007, 0.4263], ["Hf", 0.7727, 0.4664, 0.0403], ["O", 0.8464, 0.0819, 0.643], ["O", 0.6232, 0.5277, 0.1121], ["N", 0.1506, 0.3318, 0.3716], ["La", 0.6681, 0.8172, 0.4547], ["O", 0.6639, 0.3177, 0.9966], ["Hf", 0.703, 0.5999, 0.7719], ["La", 0.9198, 0.6274, 0.5633], ["O", 0.1229, 0.2242, 0.6033], ["O", 0.9396, 0.2481, 0.7872], ["O", 0.3174, 0.8182, 0.4846], ["O", 0.2407, 0.7348, 0.2399], ["O", 0.4424, 0.7821, 0.761], ["O", 0.3292, 0.3588, 0.2322], ["O", 0.5434, 0.6727, 0.5013], ["La", 0.5143, 0.3484, 0.157], ["Hf", 0.7366, 0.1722, 0.321], ["O", 0.6102, 0.7005, 0.2692], ["O", 0.3246, 0.1748, 0.4073], ["O", 0.742, 0.755, 0.7096], ["Hf", 0.2465, 0.7933, 0.0816], ["O", 0.6184, 0.6921, 0.9167], ["O", 0.8187, 0.0905, 0.1885], ["La", 0.2591, 0.3532, 0.721], ["O", 0.5902, 0.149, 0.2523], ["Hf", 0.1367, 0.0693, 0.689], ["La", 0.421, 0.6897, 0.3293], ["O", 0.7482, 0.0271, 0.4304], ["La", 0.3287, 0.1061, 0.9202], ["O", 0.8034, 0.5392, 0.8965], ["O", 0.2986, 0.0362, 0.7024], ["O", 0.7593, 0.3192, 0.2194], ["La", 0.4249, 0.6027, 0.8992], ["N", 0.2718, 0.5604, 0.7543], ["Hf", 0.907, 0.8365, 0.7416], ["N", 0.1536, 0.2507, 0.0858], ["La", 0.4996, 0.9843, 0.1717], ["O", 0.8436, 0.5558, 0.1693], ["O", 0.1621, 0.1878, 0.8318], ["O", 0.4918, 0.907, 0.3531], ["O", 0.3883, 0.4687, 0.0371], ["O", 0.6574, 0.8718, 0.0911], ["La", 0.9282, 0.3196, 0.585], ["Hf", 0.3613, 0.3675, 0.4106], ["La", 0.3805, 0.6682, 0.6162], ["Hf", 0.5829, 0.2163, 0.8639], ["O", 0.0637, 0.6721, 0.4289], ["Hf", 0.9242, 0.9941, 0.4777], ["O", 0.741, 0.1248, 0.9177], ["O", 0.917, 0.4532, 0.4148], ["O", 0.2916, 0.5342, 0.4335], ["O", 0.9489, 0.1777, 0.4156], ["Hf", 0.1319, 0.164, 0.4299], ["O", 0.886, 0.851, 0.5717], ["La", 0.2121, 0.4683, 0.096], ["N", 0.0457, 0.861, 0.1216]]}, "run_times": ["r²SCAN and HSE06 on the channel's crystal in our DFT code (8 atoms): 59 s on 16 vCPUs (AMD EPYC).", "melt, quench and vibrations of the glass with PET-MAD, 6 runs (98 atoms): 749 to 2,158 s each on 4 vCPUs (AMD EPYC, Intel Xeon).", "r²SCAN relaxation of the glass in our DFT code, 6 runs (98 atoms): 384 to 1,051 s each on 16 vCPUs (AMD EPYC, Intel Xeon).", "levels of the glass in our DFT code, once with HSE06 and twice with dielectric-dependent PBE0, 6 runs (98 atoms): 467 to 2,624 s each on 16 vCPUs (AMD EPYC, Intel Xeon).", "melt and quench of the insulator on the channel with PET-MAD, 10 runs (270 atoms): 1,353 to 10,587 s each on 16 vCPUs (AMD EPYC).", "r²SCAN relaxation of the stack in our DFT code, 10 runs (270 atoms): 791 to 1,248 s each on 16 vCPUs (AMD EPYC, Intel Xeon)."]}